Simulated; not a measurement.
{"formula": "Nb3Pd2", "space_group": "I4/mmm", "property": "electric field gradients and quadrupole couplings", "method": {"name": "r²SCAN", "program": "our DFT code", "known_error": "In our tests on 74 crystals, 83 quadrupole couplings of various elements lay typically 10% from the measured ones, and within 25% four times in five, though small ones can be far off."}, "notes": ["The gradients are for atoms at rest. Vzz is the tensor's principal value of largest size. A coupling is the size of eQVzz/h, for the isotope's tabulated quadrupole moment Q (Stone, IAEA, INDC(NDS)-0833, 2021). A site's number counts its element's sites in the structure's order.", "The gradient at Pd is what is left of large parts that cancel. In our repeats of gradients over 0.3 × 10²¹ V/m² that passed our other checks, our DFT code's and VASP's sizes differed by over a quarter at 3 of 36 sites of Pd and 12 of 55 of Pt."], "caution": "Some of these results are doubtful; see the notes after them.", "values": {"sites": {"Nb1": {"Vzz_1e21_V_per_m2": -0.7, "asymmetry": 0.0, "Vzz_axis": "along c", "isotope": "93Nb", "quadrupole_coupling_size_MHz": 5.39, "highest_NQR_line_MHz": 0.899}, "Nb2": {"Vzz_1e21_V_per_m2": -4.43, "asymmetry": 0.0, "Vzz_axis": "along c", "isotope": "93Nb", "quadrupole_coupling_size_MHz": 34.3, "highest_NQR_line_MHz": 5.71}, "Pd": {"Vzz_1e21_V_per_m2": -1.11, "asymmetry": 0.0, "isotope": "105Pd", "quadrupole_coupling_size_MHz": 17.6, "highest_NQR_line_MHz": 5.29}}}, "structure": {"cell": {"a": 2.793, "c": 21.185}, "sites": [["Nb", "2a", 0, 0, 0], ["Nb", "4e", 0, 0, 0.1954], ["Pd", "4e", 0, 0, 0.4036]], "relaxed_in": "r²SCAN", "starting_structure": "a calculated one from the Alexandria database"}, "ground_state": {"method": "r²SCAN", "program": "our DFT code", "energy_above_hull_meV_per_atom": 24, "magnetic_order": "none"}, "notes_on_the_results": {"notes": ["At Nb1, a coarser mesh of k-points changes the gradient by 6%.", "By Löwdin's projections, Nb1's d orbitals hold 4.29 electrons, and dxy + dx²−y² − (dxz + dyz)/2 − dz² is +0.28, with z along the axis of Vzz; Nb2's d orbitals hold 4.29 electrons, and dxy + dx²−y² − (dxz + dyz)/2 − dz² is +0.13, with z along the axis of Vzz. These counts move charge from anions to cations, so they compare only between sites with like neighbours, and to about 0.03 electron. A positive imbalance makes Vzz more positive, but uneven p orbitals, which aren't counted, often outweigh it.", "At Pd, a coarser mesh of k-points may change the gradient by up to a quarter, or by 0.04 × 10²¹ V/m² where it is small."]}, "run_times": {"this_property": ["Our DFT code, r²SCAN single point with electric field gradients (5 atoms, 5,400 k-points): 9 s on 16 vCPUs (AMD EPYC).", "Our DFT code, r²SCAN single point with electric field gradients (5 atoms, 2,187 k-points): 16 s on 4 vCPUs (AMD EPYC).", "Our DFT code, r²SCAN single point (5 atoms, 1,323 k-points): 12 s on 4 vCPUs (AMD EPYC).", "Together these used 4.3 vCPU-minutes."]}}